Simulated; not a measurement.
{"formula": "Ag4Au3Sn2", "space_group": "C2/m", "property": "plasma frequency and Fermi velocity", "method": {"name": "r²SCAN", "program": "The DFT code and BoltzTraP2 26.3.1", "known_error": "In our tests on 28 metals, its plasma frequencies missed the measured ones by 13% in the median and were mostly too high, most of all in the magnets Fe and FeSn, at 1.7 and 2.6 times the measured."}, "notes": ["BoltzTraP2 interpolated the bands from 2732 irreducible k-points. The sums over the Fermi surface are at 300 K, without spin–orbit coupling. The plasma frequency is Drude's, unscreened. All electrons are taken to have one mean free path λ, which isn't calculated. Correlations that make electrons heavier are left out."], "values": {"plasma_frequency_eV": 6.2, "rms_fermi_velocity_1e5_m_per_s": 10.1, "resistivity_times_mean_free_path_1e-16_ohm_m2": 13.6, "lowest_plasma_frequency_eV": 5.59, "highest_plasma_frequency_eV": 6.51, "resistivity_times_mean_free_path_along_best_axis_1e-16_ohm_m2": 12.4, "resistivity_times_mean_free_path_along_worst_axis_1e-16_ohm_m2": 16.2}, "structure": {"cell": {"a": 13.008, "b": 4.043, "c": 7.168, "beta": 114.25}, "sites": [["Ag", "4i", 0.2138, 0, 0.3497], ["Ag", "4i", 0.4481, 0, 0.6445], ["Au", "2a", 0, 0, 0], ["Au", "4i", 0.1202, 0, 0.6694], ["Sn", "4i", 0.3445, 0, -0.0145]], "relaxed_in": "r²SCAN", "starting_structure": "a calculated one from the Alexandria database"}, "ground_state": {"method": "r²SCAN", "program": "dft", "energy_above_hull_meV_per_atom": 81, "magnetic_order": "none"}, "notes_on_the_results": {"notes": ["The plasma frequency is 6.51 eV along b, 6.46 at 2° from the normal to the bc plane and 5.59 at 2° from c, with a root mean square of 6.20. On their own k-mesh, these sums have 0.27 states per eV and atom at the Fermi level.", "The resistivity times λ is 12.4 × 10⁻¹⁶ Ω m² along b, 12.8 at 2° from the normal to the bc plane and 16.2 at 2° from c, with a harmonic mean of 13.6."]}, "run_times": {"this_property": ["r²SCAN single point with band energies, 9 runs (9 atoms, 288 k-points): from 17 s (bands at 320 k-points) to 47 s (bands at 911 k-points) on 16 vCPUs, summing to 4.7 min.", "BoltzTraP2, band interpolation and Boltzmann transport, 4 runs (9 atoms, 5 bands): from 9 s (137 irreducible k-points) to 39 s (2,732 irreducible k-points) on 4 vCPUs (AMD EPYC), summing to 68 s.", "Together these used 80 vCPU-minutes."]}}